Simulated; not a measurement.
{"material": "amorphous Hf₀.₉Zr₀.₁O₂ on Si", "family": "amorphous insulators on silicon, germanium and other cubic channels", "design": {"channel": "Si", "host": "Hf", "guest": "Zr", "share": 0.1, "nitrogen": 0}, "what": "one periodic stack of amorphous Hf₀.₉Zr₀.₁O₂ and Si(001), with two interfaces", "formula": "Hf33Zr4O90Si88", "method": "A stack is periodic, with two abrupt interfaces on Si(001), and has no native oxide, interlayer, hydrogen or fixed charge. The insulator has just enough extra anions to take the electrons of the faces' cut bonds. The insulator was melted and quenched between the faces by the learned potential PET-MAD, with every mass set to 25 u, under restraints that keep the channel whole, its back bonds free of anions, the anions apart and the film unpolarised. Then r²SCAN relaxed it for up to about eight steps at one k-point, with the channel's inner planes held, and lined up the two sides by the potentials at their atoms. The insulator's edges are medians over 6 cells of the glass alone, which PET-MAD quenched and r²SCAN relaxed. They are from PBE0 with 1/ε∞ of exact exchange, in one snapshot of PET-MAD's zero-point and 300 K vibrations. The channel's edges are HSE06's at r²SCAN's lattice, with the valence edge raised as spin–orbit coupling raises r²SCAN's. The code is our DFT code, but for the channel's lattice and spin–orbit shift and the glass's ε∞, which are VASP's.", "check_against_measurements": {"summary": "This method failed its check, against internal photoemission from one group on 12 channels and photoemission from seven groups on silicon. Between channels, a change in the insulator's conduction edge over the channel's valence edge was 0.68 eV off (root mean square), where 0.5 was allowed and predicting no change gives 0.70. A change of insulator was 0.69 eV off for electrons, against 0.64, and 0.87 for holes, against 0.92. Without silica, both were about twice as far off as predicting no change. Against internal photoemission, the conduction edges of insulators other than silica lay 0.5 eV too low on silicon, on average, and 0.5 eV too high on germanium. Barriers for holes were 0.7 eV too high on average, and Al₂O₃'s and HfO₂'s on silicon 0.9 to 2.3 eV too high. Nine of the alloy channels weren't compared, SiGe among them. The channel's gap, which the barrier for electrons subtracts, is unchecked, as are the density, the permittivity and the bonds.", "properties": {}}, "caveats": ["The potential feels no long-range field, and it sets where the ions near the interface end up, and so the interface's dipole. Melting eight pairs again in r²SCAN moved their mean barriers by up to 0.7 eV, and the standard errors leave that out.", "A stack has a gap if r²SCAN gives it over 0.3 eV at its one k-point. The others are averaged in, and the mean is unsound if they are the majority.", "By our own rule, a cell is partly crystallised if its cations' strongest Bragg peak is over half a perfect crystal's. Glassy ones have 0.15 to 0.4 of it, and some lie between.", "The hybrid's gaps of these glasses can miss those of real films by about 2 eV either way. Silica's is 9.9 eV against a measured 8.9 (Afanas'ev and Stesmans, 2000)."], "against_photoemission": "This very pair wasn't compared. In the check's HfO₂ on Si, the insulator's conduction edge over the channel's valence edge is 0.65 eV below the median of 3 series of measurements (whose values span 0.1 eV), and the barrier for holes is 1.12 eV above the median of 6 series of measurements (whose values span 0.6 eV). In the check's Hf₀.₉Si₀.₁O₂ on Si, the insulator's conduction edge over the channel's valence edge is 0.25 eV below one group's measured value, and the barrier for holes is 0.63 eV above one group's measured value. This design may miss by another amount.", "this_stack": {"electron_barrier_ev": 1.253, "hole_barrier_ev": 3.755, "r2scan_gap_at_one_k_point_ev": 1.218}, "mean_of_all_stacks": {"electron_barrier_ev": 1.395, "hole_barrier_ev": 3.613, "percent_with_a_gap": 100.0}, "partly_crystallised": false, "strongest_bragg_peak_of_the_cations": 0.234, "mean_atom_of_the_channel_faces": {"bonds_to_insulator_anions": 2.0, "bonds_to_insulator_cations": 0.0, "bonds_along_the_face": 0.0, "share_with_under_four_bonds": 0.0}, "largest_force_left_ev_angstrom": 0.072, "quench_ps": 13.8, "structure_from_learned_potential": {"lattice_angstrom": [[10.88, 0.0, 0.0], [0.0, 10.88, 0.0], [0.0, 0.0, 30.33]], "sites_fractional": [["Si", 0.9791, 0.9796, 0.448], ["Si", 0.2749, 0.258, 0.4545], ["Si", 0.0204, 0.5092, 0.4421], ["Si", 0.2162, 0.7192, 0.4504], ["Si", 0.5198, 0.0126, 0.4482], ["Si", 0.7142, 0.2303, 0.452], ["Si", 0.4826, 0.4675, 0.4485], ["Si", 0.7891, 0.7558, 0.4534], ["Si", 0.1361, 0.3653, 0.4045], ["Si", 0.375, 0.1193, 0.405], ["Si", 0.122, 0.8702, 0.4044], ["Si", 0.3727, 0.6198, 0.4076], ["Si", 0.6217, 0.3685, 0.4019], ["Si", 0.8696, 0.1283, 0.4076], ["Si", 0.6319, 0.8634, 0.4088], ["Si", 0.8804, 0.6237, 0.4009], ["Si", 0.9987, 0.2483, 0.361], ["Si", 0.2488, 0.9971, 0.3601], ["Si", 0.0007, 0.7506, 0.3571], ["Si", 0.2517, 0.4982, 0.3593], ["Si", 0.4953, 0.2459, 0.358], ["Si", 0.7492, 0.9971, 0.3612], ["Si", 0.4993, 0.7481, 0.3621], ["Si", 0.7486, 0.4981, 0.3591], ["Si", 0.125, 0.125, 0.3139], ["Si", 0.375, 0.375, 0.3139], ["Si", 0.125, 0.625, 0.3139], ["Si", 0.375, 0.875, 0.3139], ["Si", 0.625, 0.125, 0.3139], ["Si", 0.875, 0.375, 0.3139], ["Si", 0.625, 0.625, 0.3139], ["Si", 0.875, 0.875, 0.3139], ["Si", 0.0, 0.0, 0.269], ["Si", 0.25, 0.25, 0.269], ["Si", 0.0, 0.5, 0.269], ["Si", 0.25, 0.75, 0.269], ["Si", 0.5, 0.0, 0.269], ["Si", 0.75, 0.25, 0.269], ["Si", 0.5, 0.5, 0.269], ["Si", 0.75, 0.75, 0.269], ["Si", 0.125, 0.375, 0.2242], ["Si", 0.375, 0.125, 0.2242], ["Si", 0.125, 0.875, 0.2242], ["Si", 0.375, 0.625, 0.2242], ["Si", 0.625, 0.375, 0.2242], ["Si", 0.875, 0.125, 0.2242], ["Si", 0.625, 0.875, 0.2242], ["Si", 0.875, 0.625, 0.2242], ["Si", 0.0, 0.25, 0.1794], ["Si", 0.25, 0.0, 0.1794], ["Si", 0.0, 0.75, 0.1794], ["Si", 0.25, 0.5, 0.1794], ["Si", 0.5, 0.25, 0.1794], ["Si", 0.75, 0.0, 0.1794], ["Si", 0.5, 0.75, 0.1794], ["Si", 0.75, 0.5, 0.1794], ["Si", 0.125, 0.125, 0.1345], ["Si", 0.375, 0.375, 0.1345], ["Si", 0.125, 0.625, 0.1345], ["Si", 0.375, 0.875, 0.1345], ["Si", 0.625, 0.125, 0.1345], ["Si", 0.875, 0.375, 0.1345], ["Si", 0.625, 0.625, 0.1345], ["Si", 0.875, 0.875, 0.1345], ["Si", 0.9981, 0.0013, 0.089], ["Si", 0.2482, 0.2516, 0.0896], ["Si", 0.9993, 0.5045, 0.0897], ["Si", 0.2495, 0.7513, 0.0915], ["Si", 0.5019, 0.0015, 0.0883], ["Si", 0.744, 0.2548, 0.0898], ["Si", 0.5008, 0.5017, 0.0892], ["Si", 0.7507, 0.7524, 0.0873], ["Si", 0.13, 0.3838, 0.0459], ["Si", 0.3708, 0.1278, 0.0446], ["Si", 0.1307, 0.8783, 0.0465], ["Si", 0.376, 0.6303, 0.0469], ["Si", 0.6257, 0.3841, 0.0422], ["Si", 0.8692, 0.1288, 0.0465], ["Si", 0.6346, 0.884, 0.041], ["Si", 0.8801, 0.6305, 0.0423], ["Si", 0.9826, 0.2717, 0.0077], ["Si", 0.2739, 0.9773, 1.0], ["Si", 0.0335, 0.7369, 0.0007], ["Si", 0.2371, 0.5276, 0.0002], ["Si", 0.5102, 0.2393, 0.0014], ["Si", 0.7298, 0.0422, 0.9937], ["Si", 0.4832, 0.7732, 0.0038], ["Si", 0.7819, 0.4809, 0.998], ["Zr", 0.0734, 0.5825, 0.8272], ["O", 0.7911, 0.6853, 0.5007], ["O", 0.8697, 0.6385, 0.6356], ["O", 0.4207, 0.7522, 0.698], ["O", 0.0057, 0.804, 0.954], ["O", 0.2443, 0.2157, 0.5048], ["O", 0.7108, 0.6999, 0.7806], ["Hf", 0.0857, 0.0055, 0.8006], ["O", 0.7139, 0.7044, 0.8736], ["Hf", 0.6954, 0.5707, 0.6541], ["Hf", 0.1513, 0.6212, 0.5473], ["O", 0.2526, 0.8463, 0.6433], ["O", 0.1847, 0.6902, 0.7115], ["O", 0.538, 0.6227, 0.6236], ["O", 0.7403, 0.4707, 0.8424], ["O", 0.9454, 0.4306, 0.4775], ["O", 0.1774, 0.7175, 0.8652], ["Hf", 0.3537, 0.6864, 0.6349], ["Hf", 0.2951, 0.3097, 0.5598], ["O", 0.8795, 0.9109, 0.8815], ["Hf", 0.9899, 0.2909, 0.8312], ["O", 0.4529, 0.9544, 0.491], ["Hf", 0.1228, 0.1344, 0.9157], ["Hf", 0.9569, 0.3293, 0.7146], ["Hf", 0.5441, 0.3792, 0.7165], ["O", 0.5431, 0.5058, 0.4946], ["O", 0.3671, 0.4216, 0.746], ["O", 0.3354, 0.5278, 0.6716], ["O", 0.3097, 0.0261, 0.6892], ["O", 0.9436, 0.683, 0.8693], ["O", 0.724, 0.537, 0.5737], ["Hf", 0.8032, 0.0748, 0.8778], ["O", 0.4488, 0.709, 0.7794], ["O", 0.9982, 0.8482, 0.8127], ["O", 0.3513, 0.6596, 0.5684], ["Hf", 0.0396, 0.6419, 0.6642], ["O", 0.613, 0.2082, 0.7373], ["Hf", 0.5385, 0.5669, 0.5559], ["O", 0.9756, 0.5551, 0.5538], ["O", 0.0167, 0.8285, 0.6831], ["O", 0.4233, 0.2685, 0.68], ["O", 0.4743, 0.8687, 0.6021], ["O", 0.7988, 0.0106, 0.6524], ["O", 0.1392, 0.1812, 0.8164], ["O", 0.9757, 0.4498, 0.8703], ["O", 0.0723, 0.4686, 0.6857], ["O", 0.7531, 0.8422, 0.5834], ["Zr", 0.8733, 0.1635, 0.6075], ["Hf", 0.7389, 0.0933, 0.7756], ["Hf", 0.5503, 0.6671, 0.8982], ["O", 0.1332, 0.4098, 0.8128], ["O", 0.0106, 0.0412, 0.5971], ["O", 0.4669, 0.277, 0.9513], ["Hf", 0.1949, 0.8797, 0.7073], ["O", 0.0501, 0.1929, 0.9706], ["Hf", 0.8504, 0.6978, 0.5631], ["O", 0.5707, 0.9607, 0.7451], ["O", 0.1111, 0.6144, 0.4686], ["O", 0.1478, 0.2853, 0.7288], ["O", 0.5371, 0.7058, 0.9602], ["O", 0.951, 0.19, 0.8885], ["O", 0.6906, 0.1797, 0.5941], ["O", 0.8899, 0.3552, 0.78], ["O", 0.9285, 0.2849, 0.5636], ["Hf", 0.3396, 0.6103, 0.7357], ["O", 0.2208, 0.4619, 0.5382], ["O", 0.2225, 0.2725, 0.9003], ["Hf", 0.6558, 0.9084, 0.6306], ["O", 0.0751, 0.009, 0.7329], ["O", 0.8105, 0.9184, 0.7546], ["O", 0.6114, 0.4182, 0.7782], ["O", 0.6119, 0.1326, 0.996], ["Hf", 0.357, 0.0003, 0.6233], ["O", 0.2403, 0.8967, 0.7798], ["Zr", 0.5865, 0.7747, 0.7362], ["O", 0.0445, 0.0223, 0.4936], ["Zr", 0.8502, 0.4133, 0.532], ["O", 0.9076, 0.1057, 0.8131], ["O", 0.5184, 0.4848, 0.8875], ["O", 0.1274, 0.9866, 0.87], ["O", 0.6172, 0.1193, 0.4638], ["O", 0.4027, 0.3277, 0.8403], ["O", 0.5961, 0.5683, 0.7143], ["Hf", 0.4075, 0.8316, 0.5353], ["O", 0.5531, 0.7319, 0.5305], ["O", 0.3926, 0.1589, 0.5901], ["O", 0.8647, 0.1465, 0.7295], ["O", 0.7497, 0.5312, 0.9483], ["O", 0.8833, 0.3722, 0.9877], ["O", 0.7619, 0.0476, 0.9414], ["Hf", 0.9073, 0.9741, 0.7038], ["O", 0.6772, 0.7754, 0.6757], ["Hf", 0.2716, 0.2952, 0.7882], ["Hf", 0.4653, 0.0947, 0.7188], ["O", 0.8233, 0.4754, 0.7086], ["O", 0.4368, 0.7751, 0.8694], ["O", 0.9362, 0.6068, 0.7863], ["O", 0.2106, 0.3083, 0.6185], ["O", 0.3794, 0.874, 0.989], ["O", 0.465, 0.3843, 0.5769], ["O", 0.2493, 0.7626, 0.5018], ["O", 0.1295, 0.6263, 0.9876], ["Hf", 0.2407, 0.3659, 0.6773], ["O", 0.5312, 0.057, 0.6516], ["O", 0.7394, 0.3012, 0.4975], ["O", 0.2686, 0.9508, 0.5645], ["O", 0.9249, 0.261, 0.6571], ["O", 0.3696, 0.1557, 0.7686], ["O", 0.627, 0.3895, 0.6557], ["Hf", 0.5404, 0.248, 0.6177], ["O", 0.878, 0.8752, 0.4623], ["O", 0.1598, 0.633, 0.6163], ["O", 0.0211, 0.7849, 0.5555], ["O", 0.38, 0.3642, 0.4622], ["O", 0.2984, 0.4869, 0.9534], ["O", 0.2372, 0.6202, 0.7927], ["Hf", 0.0435, 0.8306, 0.8911], ["Hf", 0.313, 0.7699, 0.8218], ["Hf", 0.8167, 0.8143, 0.8225], ["O", 0.7113, 0.9668, 0.8289], ["Hf", 0.8297, 0.5522, 0.8899], ["O", 0.2213, 0.019, 0.9528], ["Hf", 0.7785, 0.5213, 0.7707], ["Hf", 0.0898, 0.9525, 0.5508], ["O", 0.6864, 0.2021, 0.839], ["Hf", 0.3688, 0.3718, 0.9105], ["Hf", 0.5896, 0.3584, 0.8377]]}, "structure_after_r2scan": {"lattice_angstrom": [[10.88, 0.0, 0.0], [0.0, 10.88, 0.0], [0.0, 0.0, 30.33]], "sites_fractional": [["Si", 0.9799, 0.9774, 0.4419], ["Si", 0.2728, 0.2596, 0.4528], ["Si", 0.0166, 0.5062, 0.4432], ["Si", 0.211, 0.721, 0.4491], ["Si", 0.5192, 0.0138, 0.4476], ["Si", 0.7166, 0.2274, 0.4512], ["Si", 0.4818, 0.4664, 0.4477], ["Si", 0.7875, 0.7603, 0.451], ["Si", 0.1333, 0.3657, 0.4047], ["Si", 0.3739, 0.1194, 0.405], ["Si", 0.1214, 0.8667, 0.4008], ["Si", 0.372, 0.6211, 0.4085], ["Si", 0.622, 0.3673, 0.4023], ["Si", 0.8686, 0.1288, 0.4059], ["Si", 0.6299, 0.8646, 0.4084], ["Si", 0.8779, 0.6211, 0.4015], ["Si", 0.9985, 0.2488, 0.36], ["Si", 0.2496, 0.9974, 0.3591], ["Si", 0.9974, 0.7459, 0.356], ["Si", 0.251, 0.4984, 0.3595], ["Si", 0.4951, 0.2455, 0.3579], ["Si", 0.7479, 0.9969, 0.3603], ["Si", 0.4985, 0.7479, 0.3617], ["Si", 0.7473, 0.4968, 0.3588], ["Si", 0.125, 0.125, 0.3139], ["Si", 0.375, 0.375, 0.3139], ["Si", 0.125, 0.625, 0.3139], ["Si", 0.375, 0.875, 0.3139], ["Si", 0.625, 0.125, 0.3139], ["Si", 0.875, 0.375, 0.3139], ["Si", 0.625, 0.625, 0.3139], ["Si", 0.875, 0.875, 0.3139], ["Si", 0.0, 0.0, 0.269], ["Si", 0.25, 0.25, 0.269], ["Si", 0.0, 0.5, 0.269], ["Si", 0.25, 0.75, 0.269], ["Si", 0.5, 0.0, 0.269], ["Si", 0.75, 0.25, 0.269], ["Si", 0.5, 0.5, 0.269], ["Si", 0.75, 0.75, 0.269], ["Si", 0.125, 0.375, 0.2242], ["Si", 0.375, 0.125, 0.2242], ["Si", 0.125, 0.875, 0.2242], ["Si", 0.375, 0.625, 0.2242], ["Si", 0.625, 0.375, 0.2242], ["Si", 0.875, 0.125, 0.2242], ["Si", 0.625, 0.875, 0.2242], ["Si", 0.875, 0.625, 0.2242], ["Si", 0.0, 0.25, 0.1794], ["Si", 0.25, 0.0, 0.1794], ["Si", 0.0, 0.75, 0.1794], ["Si", 0.25, 0.5, 0.1794], ["Si", 0.5, 0.25, 0.1794], ["Si", 0.75, 0.0, 0.1794], ["Si", 0.5, 0.75, 0.1794], ["Si", 0.75, 0.5, 0.1794], ["Si", 0.125, 0.125, 0.1345], ["Si", 0.375, 0.375, 0.1345], ["Si", 0.125, 0.625, 0.1345], ["Si", 0.375, 0.875, 0.1345], ["Si", 0.625, 0.125, 0.1345], ["Si", 0.875, 0.375, 0.1345], ["Si", 0.625, 0.625, 0.1345], ["Si", 0.875, 0.875, 0.1345], ["Si", 0.9972, 0.0027, 0.0892], ["Si", 0.2478, 0.2527, 0.089], ["Si", 0.9983, 0.5056, 0.0896], ["Si", 0.2513, 0.7496, 0.0915], ["Si", 0.5014, 0.0018, 0.0884], ["Si", 0.7445, 0.2533, 0.0895], ["Si", 0.4996, 0.5016, 0.0887], ["Si", 0.7495, 0.7532, 0.0873], ["Si", 0.1283, 0.3861, 0.045], ["Si", 0.3708, 0.127, 0.044], ["Si", 0.1318, 0.8792, 0.0481], ["Si", 0.3753, 0.6289, 0.045], ["Si", 0.624, 0.3819, 0.0419], ["Si", 0.8686, 0.128, 0.045], ["Si", 0.6324, 0.884, 0.0406], ["Si", 0.8771, 0.631, 0.0418], ["Si", 0.9797, 0.2756, 0.0073], ["Si", 0.274, 0.9745, 0.0005], ["Si", 0.0317, 0.7417, 0.0028], ["Si", 0.2307, 0.5319, 0.9986], ["Si", 0.5108, 0.2369, 0.0008], ["Si", 0.7278, 0.0395, 0.9933], ["Si", 0.4827, 0.7731, 0.0026], ["Si", 0.7778, 0.48, 0.998], ["Zr", 0.0722, 0.5772, 0.835], ["O", 0.7824, 0.692, 0.4992], ["O", 0.8534, 0.6421, 0.6362], ["O", 0.4027, 0.7509, 0.6973], ["O", 0.001, 0.8225, 0.9587], ["O", 0.2385, 0.218, 0.5033], ["O", 0.7067, 0.6922, 0.7739], ["Hf", 0.0751, 0.9983, 0.8027], ["O", 0.7193, 0.6879, 0.8685], ["Hf", 0.6759, 0.5742, 0.6522], ["Hf", 0.1379, 0.6242, 0.5458], ["O", 0.2423, 0.8463, 0.6428], ["O", 0.1673, 0.688, 0.7107], ["O", 0.5197, 0.6208, 0.6216], ["O", 0.7399, 0.4479, 0.8435], ["O", 0.9474, 0.4309, 0.481], ["O", 0.1789, 0.717, 0.8672], ["Hf", 0.3356, 0.6849, 0.6342], ["Hf", 0.286, 0.3104, 0.5584], ["O", 0.8751, 0.8926, 0.8788], ["Hf", 0.9869, 0.2825, 0.833], ["O", 0.4492, 0.9591, 0.4907], ["Hf", 0.1194, 0.1296, 0.917], ["Hf", 0.9475, 0.3212, 0.7147], ["Hf", 0.5338, 0.3797, 0.7163], ["O", 0.5464, 0.5, 0.4941], ["O", 0.357, 0.4207, 0.7456], ["O", 0.3145, 0.5266, 0.6705], ["O", 0.2953, 0.0271, 0.6882], ["O", 0.9629, 0.6601, 0.886], ["O", 0.7092, 0.5467, 0.5721], ["Hf", 0.7992, 0.0577, 0.877], ["O", 0.4377, 0.7049, 0.7775], ["O", 0.9954, 0.8329, 0.8119], ["O", 0.3358, 0.6645, 0.5675], ["Hf", 0.024, 0.6451, 0.6637], ["O", 0.5935, 0.2072, 0.7386], ["Hf", 0.524, 0.5691, 0.5538], ["O", 0.9626, 0.5626, 0.5535], ["O", 0.0077, 0.8402, 0.6815], ["O", 0.4117, 0.2696, 0.6794], ["O", 0.4654, 0.8745, 0.5996], ["O", 0.789, 0.0082, 0.6511], ["O", 0.1326, 0.1761, 0.8155], ["O", 0.9716, 0.4335, 0.873], ["O", 0.0512, 0.4636, 0.6809], ["O", 0.736, 0.8458, 0.5817], ["Zr", 0.8621, 0.1617, 0.6084], ["Hf", 0.7184, 0.0814, 0.7762], ["Hf", 0.555, 0.6598, 0.8973], ["O", 0.1336, 0.4075, 0.8175], ["O", 0.9833, 0.0536, 0.5801], ["O", 0.4587, 0.2802, 0.952], ["Hf", 0.1822, 0.88, 0.7077], ["O", 0.0492, 0.2005, 0.9694], ["Hf", 0.839, 0.7067, 0.5613], ["O", 0.5605, 0.9586, 0.7446], ["O", 0.1082, 0.6148, 0.4681], ["O", 0.1358, 0.2927, 0.7301], ["O", 0.5378, 0.7091, 0.958], ["O", 0.9457, 0.1744, 0.8883], ["O", 0.677, 0.1732, 0.5959], ["O", 0.9008, 0.3569, 0.7803], ["O", 0.8959, 0.3196, 0.5799], ["Hf", 0.3242, 0.6081, 0.7355], ["O", 0.2104, 0.4648, 0.5392], ["O", 0.2213, 0.2639, 0.899], ["Hf", 0.6435, 0.9124, 0.6297], ["O", 0.0692, 0.0138, 0.7351], ["O", 0.8084, 0.9226, 0.751], ["O", 0.603, 0.4203, 0.7785], ["O", 0.6134, 0.1348, 0.9889], ["Hf", 0.3453, 0.0005, 0.6227], ["O", 0.2326, 0.891, 0.7794], ["Zr", 0.5727, 0.7693, 0.7345], ["O", 0.0563, 0.0239, 0.4849], ["Zr", 0.8364, 0.4217, 0.5331], ["O", 0.901, 0.0932, 0.8132], ["O", 0.5143, 0.4801, 0.886], ["O", 0.1206, 0.9801, 0.8703], ["O", 0.6183, 0.1181, 0.4637], ["O", 0.3967, 0.324, 0.839], ["O", 0.5722, 0.5676, 0.7106], ["Hf", 0.3965, 0.8375, 0.534], ["O", 0.5357, 0.7304, 0.5265], ["O", 0.3806, 0.1597, 0.5899], ["O", 0.8377, 0.1588, 0.7336], ["O", 0.7398, 0.5281, 0.9477], ["O", 0.881, 0.3744, 0.9854], ["O", 0.765, 0.03, 0.9411], ["Hf", 0.905, 0.0003, 0.7024], ["O", 0.6557, 0.7741, 0.6728], ["Hf", 0.2646, 0.2935, 0.7894], ["Hf", 0.4509, 0.0933, 0.7191], ["O", 0.8099, 0.4641, 0.7117], ["O", 0.4414, 0.7611, 0.8663], ["O", 0.913, 0.6076, 0.8029], ["O", 0.1995, 0.3072, 0.6171], ["O", 0.3788, 0.8729, 0.9868], ["O", 0.4552, 0.3836, 0.5754], ["O", 0.2375, 0.7727, 0.5003], ["O", 0.1262, 0.6339, 0.9849], ["Hf", 0.2243, 0.3648, 0.6759], ["O", 0.518, 0.0571, 0.6521], ["O", 0.7487, 0.2929, 0.4977], ["O", 0.2555, 0.9553, 0.5642], ["O", 0.9524, 0.1934, 0.6655], ["O", 0.353, 0.1489, 0.7685], ["O", 0.617, 0.3881, 0.6548], ["Hf", 0.5275, 0.2483, 0.6176], ["O", 0.88, 0.8769, 0.461], ["O", 0.1414, 0.6381, 0.6154], ["O", 0.0087, 0.7911, 0.5518], ["O", 0.3774, 0.3657, 0.4624], ["O", 0.2876, 0.4888, 0.9507], ["O", 0.2242, 0.6206, 0.793], ["Hf", 0.0403, 0.825, 0.8959], ["Hf", 0.307, 0.7673, 0.822], ["Hf", 0.8145, 0.8024, 0.8179], ["O", 0.7042, 0.9512, 0.8278], ["Hf", 0.8285, 0.5402, 0.8911], ["O", 0.2163, 0.0145, 0.9536], ["Hf", 0.7747, 0.5096, 0.775], ["Hf", 0.0834, 0.9544, 0.5427], ["O", 0.6759, 0.1886, 0.8373], ["Hf", 0.362, 0.3711, 0.9103], ["Hf", 0.5832, 0.3492, 0.8373]]}, "definitions": "The barrier for holes is the channel's valence edge less the insulator's, and that for electrons is the insulator's conduction edge less the channel's. By our own rule, the glass's valence edge passes over one filled level for every 20 anions, which in oxides usually puts it 0.2 to 0.7 eV under the highest, and with nitrogen can put it further. Its conduction edge passes over up to as many empty levels that are spread over fewer than ten atoms.", "run_times": ["r²SCAN and HSE06 on the channel's crystal in our DFT code (8 atoms): 26 s on 16 vCPUs (Intel Xeon).", "melt, quench and vibrations of the glass with PET-MAD, 6 runs (99 atoms): 1,699 to 2,197 s each on 4 vCPUs (AMD EPYC).", "r²SCAN relaxation of the glass in our DFT code, 6 runs (99 atoms): 256 to 1,039 s each on 16 vCPUs (AMD EPYC, Intel Xeon).", "levels of the glass in our DFT code, once with HSE06 and twice with dielectric-dependent PBE0, 6 runs (99 atoms): 452 to 1,726 s each on 16 vCPUs (AMD EPYC, Intel Xeon).", "melt and quench of the insulator on the channel with PET-MAD, 10 runs (215 atoms): 509 to 4,588 s each on 16 vCPUs (AMD EPYC, Intel Xeon).", "r²SCAN relaxation of the stack in our DFT code, 10 runs (215 atoms): 148 to 418 s each on 16 vCPUs (AMD EPYC, Intel Xeon)."]}